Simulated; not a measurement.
{"formula": "GeF3", "space_group": "Fm-3m", "property": "surface energy and band edges", "of": {"face": "(1 0 0)", "termination": "F, with Ge2F4 at 1.80 Å beneath it as cut"}, "method": {"name": "r²SCAN on a slab, with HSE06 for the band edges that are marked so", "program": "dft", "known_error": "In our tests on ten faces, ionisation energies were on average 0.4 eV off in HSE06 and 0.8 in r²SCAN, and up to 1.1 and 1.7 too low (MgO), and seven faces' affinities 0.3 and 0.4 eV off on average, and up to 0.9 and 1.2; the surface energy is untested."}, "notes": ["The band edges are the crystal's own, and leave out the face's states in the gap.", "The cut breaks 6.2 Ge–F (2.22 Å) bonds per nm², for the two new faces together.", "The slab is bare and stoichiometric. A learned potential (PET-OMat) chose its cut and starting positions, from which r²SCAN relaxed it, with its middle held. A reconstruction may have been missed.", "The remaining notes are on the crystal's structure and ground state.", "The gap of a halide in r²SCAN is typically 25 to 35% too narrow, by our tests."], "caution": "Some of these results are doubtful; see the notes after them.", "structure": {"cell": {"a": 8.053}, "sites": [["Ge", "4a", 0, 0, 0], ["Ge", "4b", 0.5, 0.5, 0.5], ["F", "24e", 0.2241, 0, 0]], "relaxed_in": "r²SCAN", "starting_structure": "a calculated one, made by putting other elements into a structure from the Materials Project or the Crystallography Open Database and relaxing it with the learned potential PET-OMat", "slab": {"atoms": 40, "thickness_A": 20.1, "surface_cell": {"a": 5.69, "b": 5.69, "gamma": 90.0}}}, "values": {"surface_energy_J_per_m2": null, "ionisation_energy_eV": 8.6, "electron_affinity_eV": 4.32, "ionisation_energy_hse06_eV": 9.08, "electron_affinity_hse06_eV": 3.92, "gap_at_face_eV": 3.96, "filled_surface_states_above_valence_top_eV": 0.14, "empty_surface_states_below_conduction_bottom_eV": 0.18, "tensile_surface_stress_averaged_over_directions_N_per_m": 0.4, "outer_atoms_move_out_from_slab_middle_A": {"F": -0.27}}, "ground_state": {"method": "r²SCAN", "program": "dft", "energy_above_hull_meV_per_atom": 34, "magnetic_order": "none"}, "notes_on_the_results": {"notes": ["Relaxed in a learned potential, the crystal would itself distort in this face's cell. That may have lowered the surface energy by up to 0.02 J/m², so it isn't given as a value. The slab's free planes may have distorted too, so its other values are less sure.", "The surface energy isn't converged with thickness: a thinner slab gives 0.13 J/m².", "The face is weakly bound and r²SCAN lacks long-range dispersion forces, so its surface energy may be too low.", "The surface stress isn't converged with thickness: a thinner slab gives 0.9 N/m.", "The remaining notes are on the crystal's structure and ground state.", "Only estimates put some other structures of this formula higher, so one may still be lower. They rest partly on a stored DFT result in the DFT code's r²SCAN+rVV10, shifted by a fit to the scale of the DFT code's r²SCAN, and partly on a structure that a learned potential relaxed, and DFT didn't."]}, "run_times": {"this_property": ["The learned potential PET-OMat, first guess at the structure, which DFT may not use (8 atoms): 10 s on 4 vCPUs (AMD EPYC).", "The learned potential PET-OMat, screening and relaxations of candidate slabs, 3 runs (at most 128 atoms): from 3.8 min (1 face) to 13 min (7 faces) on 16 vCPUs (AMD EPYC), summing to 21 min.", "r²SCAN relaxation in a fixed cell (24 atoms, 9 k-points, cell with vacuum, 6 steps): 21 s on 4 vCPUs (AMD EPYC).", "r²SCAN relaxation in a fixed cell, 7 runs (cell with vacuum): from 14 s (40 atoms, 9 k-points, 8 steps) to 48 s (80 atoms, 6 k-points, 14 steps) on 16 vCPUs (AMD EPYC), summing to 3.3 min.", "r²SCAN single point, 7 runs: from 6 s (8 atoms, 96 k-points) to 35 s (40 atoms, 16 k-points, cell with vacuum) on 4 vCPUs, summing to 2.0 min.", "r²SCAN single point, 6 runs (cell with vacuum): from 16 s (48 atoms, 12 k-points) to 30 s (72 atoms, 9 k-points) on 16 vCPUs (AMD EPYC), summing to 2.2 min.", "r²SCAN single point with band energies, 4 runs (cell with vacuum): from 22 s (40 atoms, 16 k-points, bands at 17 k-points) to 61 s (80 atoms, 12 k-points, bands at 18 k-points) on 16 vCPUs (AMD EPYC), summing to 3.0 min.", "r²SCAN single point with band energies (8 atoms, 4×4×4 k-mesh, bands at 1 k-point): 5 s on 4 vCPUs (AMD EPYC).", "HSE06 single point (8 atoms, 4×4×4 k-mesh): 7 s on 16 vCPUs (AMD EPYC).", "HSE06 single point, 2 runs (cell with vacuum): 21 s (24 atoms, 9 k-points) and 56 s (48 atoms, 4 k-points) on 16 vCPUs (AMD EPYC).", "Together these used 8.3 vCPU-hours.", "These runs were for 4 cuts of its faces together."]}}